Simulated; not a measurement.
{"formula": "Nb8Au", "space_group": "I4/mmm", "property": "optical response and colour of a metal", "method": {"name": "r²SCAN", "program": "dft", "known_error": "In our tests on 21 metals, its reflectance near 633 nm missed the measured one by 4 percentage points in the median, but by 19 to 28 in copper, TiN and AuAl₂, and in an earlier test by 38 in VN."}, "notes": ["The spectrum is that of independent particles, without local fields or spin–orbit coupling. The free electrons' damping isn't calculated, but taken as 0.1 eV. The transitions between bands are smeared by 0.1 eV, and their lifetimes, which would smooth peaks and dips, are left out.", "A reflectance is a flat surface's at normal incidence, and the colour is that of its mirror reflection in daylight. They and ε are means over polarisations. The film is free-standing and has that mean ε, and the sunlight is AM1.5G. The sphere is far smaller than the wavelength, and a value for a range is a mean over photon energy.", "The lowest plasmon is taken as the first energy at which ε₁ rises through zero with an ε₂ under 2, or under 5 if that zero is sharp. The strongest peak of energy loss can lie far higher. Over 8 eV ε₁ often grazes zero, so the plasmon can be many eV wide, and another zero could have counted. Its energy hasn't been tested against measurement."], "structure": {"cell": {"a": 9.737, "c": 3.404}, "sites": [["Nb", "8h", 0.3312, 0.3312, 0], ["Nb", "8i", 0.3315, 0, 0], ["Au", "2a", 0, 0, 0]], "relaxed_in": "r²SCAN", "starting_structure": "a guess, made by putting other elements into another crystal's structure, and relaxing or resizing it with learned potentials"}, "values": {"unscreened_plasma_energy_of_free_electrons_eV": 4.69, "least_unscreened_plasma_energy_over_polarisations_eV": 4.28, "polarisation_of_plasmon_and_onset": "along c", "lowest_plasmon_eV": 11.31, "interband_onset_eV": null, "reflectance_percent": {"450 nm": 56, "550 nm": 61, "633 nm": 65, "650 nm": 66}, "permittivity_at_633_nm": {"ε1": -9.8, "ε2": 24}, "interband_ε2": {"0.5 eV": 145, "0.75 eV": 85, "1 eV": 67, "1.25 eV": 50, "1.5 eV": 37, "2 eV": 24, "3 eV": 18, "5 eV": 14}, "plasmonic_quality_−ε1/ε2_at_633_nm": 0.4, "colour_CIELAB": {"L*": 82, "a*": 2, "b*": 5, "C*": 5}, "sunlight_absorbed_by_an_opaque_piece_percent": 31, "daylight_through_a_10_nm_film_percent": 19, "width_of_hyperbolic_range_eV": 0.0, "absorption_of_a_small_sphere_in_water_um2_per_um3": {"400 to 700 nm": 13, "700 to 1350 nm": 3.0}, "mean_interband_ε2_from_800_to_2500_nm": 70}, "ground_state": {"method": "r²SCAN", "program": "dft", "energy_above_hull_meV_per_atom": 3, "magnetic_order": "none"}, "notes_on_the_results": {"notes": ["The free electrons' plasma energy is 4.69 eV (4.3 across c and 5.4 along c). The plasmon is given for light polarised along c, where the crystal conducts best. That polarisation's ε₁ first rises through zero at 2.51 eV, but with an ε₂ of 19 that is too damped to count as a plasmon. The lowest zero that is sharp, or has little loss, is the plasmon at 11.31 eV.", "Up to 8 eV, the mean ε₂ of the transitions between bands has a local peak of 20 at 4.5 eV. For light polarised along c, the ε₂ of the transitions between bands is already over 1 at 0.3 eV, the lowest energy that is looked at, so no onset is given. A clear window, in which it stays under 1 just above the plasmon, is looked for only where the plasmon lies under 5 eV.", "At 633 nm, depending on the polarisation, it reflects 66% across c and 64% along c, a contrast of 2 points.", "The absorption of a small sphere of it in water has no strong, clear peak between 0.5 and 5 eV, but rises to 33 μm² per μm³ by 5 eV. The sphere's plasmon needs ε₁ near −3.5 and a small ε₂.", "From 3.74 eV to 4.33 eV, ε₁ is negative for one polarisation and positive for another, and that is the widest of several such stretches. But to count as hyperbolic it has to be larger in size than ε₂ in both, and no such range is 0.05 eV wide. Within that stretch it comes nearest at 3.99 eV, where ε is −0.62 + 16i across c and 0.62 + 16i along c."]}, "run_times": {"this_property": ["r²SCAN single point with independent-particle optics (9 atoms, 375 k-points, 88 empty bands): 14 min on 4 vCPUs (AMD EPYC)."]}}